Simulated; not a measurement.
{"formula": "Cs2HgCl4", "space_group": "Pnma", "property": "electric field gradients and quadrupole couplings", "method": {"name": "r²SCAN+rVV10", "program": "dft", "known_error": "These runs use's own PAW data, which differ from the ground state's."}, "notes": ["The gradients are for atoms at rest. Vzz is the tensor's principal value of largest size. A coupling is the size of eQVzz/h, for the isotope's tabulated quadrupole moment Q (Stone, IAEA, INDC(NDS)-0833, 2021). A site's number counts its element's sites in the structure's order.", "Spin–orbit coupling is left out, which can move the gradients at and beside Hg. In our tests it moved some heavy elements' by next to nothing, and Bi's in Bi₂Se₃ by over half.", "We haven't compared a gradient at Hg with measurement, so the known error doesn't cover it.", "The remaining notes are on the crystal's structure and ground state.", "The gap of a halide in r²SCAN+rVV10 is typically 25 to 35% too narrow, by our tests."], "caution": "Some of these results are doubtful; see the notes after them.", "values": {"sites": {"Cs1": {"Vzz_1e21_V_per_m2": -5.49, "asymmetry": 0.81, "isotope": "133Cs", "quadrupole_coupling_size_MHz": 0.456, "highest_NQR_line_MHz": 0.091}, "Cs2": {"Vzz_1e21_V_per_m2": 2.95, "asymmetry": 0.49, "isotope": "133Cs", "quadrupole_coupling_size_MHz": 0.244, "highest_NQR_line_MHz": 0.051}, "Hg": {"Vzz_1e21_V_per_m2": -8.57, "asymmetry": 0.82, "Vzz_axis": "towards a neighbouring Cl", "isotope": "201Hg", "quadrupole_coupling_size_MHz": 80.2, "highest_NQR_line_MHz": 44.4}, "Cl1": {"Vzz_1e21_V_per_m2": 16.0, "asymmetry": 0.04, "isotope": "35Cl", "quadrupole_coupling_size_MHz": 31.7, "highest_NQR_line_MHz": 15.8}, "Cl2": {"Vzz_1e21_V_per_m2": 12.9, "asymmetry": 0.08, "isotope": "35Cl", "quadrupole_coupling_size_MHz": 25.4, "highest_NQR_line_MHz": 12.7}, "Cl3": {"Vzz_1e21_V_per_m2": 13.0, "asymmetry": 0.05, "isotope": "35Cl", "quadrupole_coupling_size_MHz": 25.7, "highest_NQR_line_MHz": 12.9}}}, "structure": {"cell": {"a": 9.87, "b": 7.431, "c": 13.136}, "sites": [["Cs", "4c", 0.0187, 0.25, 0.1714], ["Cs", "4c", 0.3848, 0.25, 0.9145], ["Hg", "4c", 0.2877, 0.25, 0.577], ["Cl", "4c", 0.0351, 0.25, 0.9024], ["Cl", "4c", 0.1778, 0.25, 0.4036], ["Cl", "8d", 0.1729, 0.517, 0.6545]], "relaxed_in": "r²SCAN+rVV10", "starting_structure": "a calculated one from the Materials Project"}, "ground_state": {"method": "r²SCAN+rVV10", "program": "dft", "energy_above_hull_meV_per_atom": 17, "magnetic_order": "none"}, "notes_on_the_results": {"notes": ["Where the asymmetry is near 1, Vzz's sign and axis say little.", "The remaining notes are on the crystal's structure and ground state.", "The crystal lies 17 meV per atom above another structure of this formula, one built by analogy with a form of Cs₂CdCl₄, in space group I4/mmm."]}, "run_times": {"this_property": ["r²SCAN+rVV10 single point with electric field gradients (28 atoms, 54 k-points): 36 s on 4 vCPUs (Intel Xeon)."]}}